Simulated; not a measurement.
{"formula": "Rb3Ta2AsS11", "space_group": "Cc", "property": "the band gap in LAK, TASK, mTASK or HLE17, semilocal stand-ins for a hybrid", "method": {"name": "a meta-GGA made for gaps, starting from the crystal as relaxed in r²SCAN+rVV10", "program": "VASP 6.6.1", "settings": {"functional": "TASK"}, "run_in": "TASK", "in_general": "Each meta-GGA is self-consistent on the ground state's structure and magnetic order, without spin–orbit coupling. Against measured gaps, our mean signed errors for s–p semiconductors and for insulators over 4.5 eV were: TASK +0.1 and −0.5 eV, mTASK +0.4 and +0.5, LAK −0.2 and −2.4, HLE17 −0.3 and −1.7, and r²SCAN −0.6 and −2.5. All were low for oxides with empty d shells, and TASK averaged −0.7 in oxides and fluorides. VASP gives the levels, and our own scripts find the band edges. Any check in GPAW calls Libxc through a wrapper of our own for LAK and HLE17, and makes some of its PAW files afresh."}, "structure": {"cell": {"a": 14.492, "b": 12.793, "c": 9.602, "beta": 99.45}, "sites": [["Rb", "4a", 0, 0.0655, 0], ["Rb", "4a", 0.1175, 0.4188, 0.7573], ["Rb", "4a", 0.2478, 0.0782, 0.6701], ["Ta", "4a", 0.1998, 0.2303, 0.2773], ["Ta", "4a", 0.3851, 0.2928, 0.091], ["As", "4a", 0.4656, 0.1568, 0.8296], ["S", "4a", 0.0317, 0.1672, 0.681], ["S", "4a", 0.0959, 0.3047, 0.074], ["S", "4a", 0.1177, 0.3424, 0.4293], ["S", "4a", 0.1328, 0.0826, 0.3308], ["S", "4a", 0.202, 0.2085, 0.0217], ["S", "4a", 0.2986, 0.4566, 0.0359], ["S", "4a", 0.3052, 0.4057, 0.2415], ["S", "4a", 0.332, 0.2509, 0.473], ["S", "4a", 0.3658, 0.1673, 0.3024], ["S", "4a", 0.3997, 0.3151, 0.8379], ["S", "4a", 0.4012, 0.1032, 0.0196]], "relaxed_in": "r²SCAN+rVV10", "starting_structure": "a measured one from the Crystallography Open Database"}, "values": {"band_gap_in_TASK_in_eV": 2.5, "excess_of_the_least_direct_gap_over_the_band_gap_in_TASK_in_eV": 0.05}, "notes_on_the_results": {"notes": ["Band gap in TASK, by VASP, on the structure that r²SCAN+rVV10 gave: 2.50 eV, indirect, from Γ to a point near k = (0.8, 0, −0.58). The least direct gap is 2.55 eV, at a point near k = (0.58, 0.05, 0.38). Here k is in the reciprocal axes of the conventional cell.", "Band gap in r²SCAN+rVV10 itself, by our DFT code in the ground state: 2.10 eV, indirect, from Γ to a point near k = (0.85, 0, −0.58)."]}, "run_times": {"this_calculation": ["VASP, TASK ground state and band-edge search (34 atoms, 12 k-points): 57 min on 16 vCPUs (AMD EPYC)."]}}